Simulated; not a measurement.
{"formula": "CaTaO2N", "space_group": "I4/mcm", "property": "band gap", "method": {"name": "HSE06, without phonons or spin–orbit coupling, but for the values that name the coupling", "program": "dft", "known_error": "In our tests on 25 oxides of early transition metals to which it gave 2 to 4 eV, HSE06 missed the measured gap, mostly an edge of absorption, by 0.4 eV on average, and was usually too wide."}, "notes": ["HSE06's band edges were sought on its k-mesh, at points where the ground state's bands lie at or near their edges, and where its own levels pointed to a narrower gap. So a place that symmetry doesn't fix is usually taken from those bands, and is only rough.", "The change that spin–orbit coupling makes to the gap is from HSE06 made self-consistent with it.", "Coordinates of k are in the reciprocal axes of the conventional cell."], "caution": "The crystal's structure or ground state is in some doubt; see the notes after the results.", "structure": {"cell": {"a": 5.458, "c": 8.15}, "sites": [["Ca", "4b", 0, 0.5, 0.25], ["Ta", "4c", 0, 0, 0], ["O", "8h", 0.1775, 0.6775, 0], ["N", "4a", 0, 0, 0.25]], "relaxed_in": "r²SCAN", "starting_structure": "a calculated one from the Open Quantum Materials Database"}, "values": {"band_gap_eV": 2.34, "gap_type": "indirect", "valence_top_at": "Γ", "conduction_bottom_at": "near k = (0.33, 0.33, 0)", "least_direct_gap_eV": 2.47, "least_direct_gap_at": "Γ", "band_gap_with_spin_orbit_eV": 2.33, "gap_type_with_spin_orbit": "indirect, but nearly direct", "least_direct_gap_with_spin_orbit_eV": 2.36}, "measured": ["Measured on CaTaO2N (perovskite, Pnma): band gap 2.4 eV.", "Measured on CaTaO2N (orthorhombic perovskite, Pnma): band gap 2.4 eV (powder, diffuse reflectance).", "Measured on CaTaO2N (perovskite, Pnma): optical gap 2.4 eV (powder, from absorption onset wavelength, diffuse reflectance).", "Measured on CaTaO2N (perovskite, Pnma): optical gap 2.4 eV (powder, 298 K, diffuse reflectance onset)."], "ground_state": {"method": "r²SCAN", "program": "dft", "energy_above_hull_meV_per_atom": 42, "band_gap_eV": 1.54, "band_gap_with_spin_orbit_eV": 1.52, "magnetic_order": "none"}, "notes_on_the_results": {"notes": ["The remaining notes are on the crystal's structure and ground state.", "Another structure of this formula, one from the Materials Project in space group Pmc2_1, lies 41 meV per atom below the crystal."]}, "run_times": {"this_property": ["HSE06 single point with band energies (10 atoms, 75 k-points, bands at 5 k-points): 8 s on 16 vCPUs (AMD EPYC).", "HSE06 single point (10 atoms, 3×3×3 k-mesh): 4 s on 16 vCPUs (AMD EPYC).", "HSE06+SOC single point (10 atoms, 3×3×3 k-mesh): 12 s on 16 vCPUs (AMD EPYC).", "Together these used 6.4 vCPU-minutes."]}}